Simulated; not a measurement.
{"formula": "MgZnMoO4", "space_group": "Imma", "property": "a calculation that gave no result", "of": {"calculation": "magnetocrystalline anisotropy", "settings": {"functional": "r2SCAN", "self-consistent": true}}, "method": {"name": "magnetocrystalline anisotropy, for the crystal as relaxed in r²SCAN+U (U = 2.7 eV on Mo)", "program": "dft"}, "notes": ["The remaining notes are on the crystal's structure and ground state.", "The gap in r²SCAN+U may be too narrow, but a U on Mo or W can also open a gap in a crystal that is really a metal.", "r²SCAN+U can choose the wrong magnetic order, or give one to a crystal that really has none."], "caution": "The crystal's structure or ground state is in some doubt; see the notes after the results.", "structure": {"cell": {"a": 6.059, "b": 5.993, "c": 8.604}, "sites": [["Mg", "4c", 0.25, 0.25, 0.25], ["Zn", "4e", 0, 0.25, 0.6335], ["Mo", "4a", 0, 0, 0], ["O", "8h", 0, 0.0143, 0.2307], ["O", "8i", 0.2393, 0.25, 0.0073]], "relaxed_in": "r²SCAN+U (U = 2.7 eV on Mo)", "starting_structure": "a calculated one from the Alexandria database"}, "ground_state": {"method": "r²SCAN+U", "program": "dft", "energy_above_hull_meV_per_atom": 17, "magnetic_order": "antiferromagnetic"}, "notes_on_the_results": {"notes": ["The anisotropy is not settled, since letting the spins cant changes it by more than their canting explains, as where the runs fill the orbitals in different ways. The finest k-mesh has 125 points, with a smearing of 0.05 eV.", "The remaining notes are on the crystal's structure and ground state.", "A U works against bonds between atoms of Mo or W, and favours moments in their place: in our tests with r²SCAN, it removed the pairs of MoO₂'s measured structure, and took the real La₂Mo₂O₇ from 9 to 67 meV per atom above the hull. Here such atoms have moments and lie near enough to bond, so those moments, the structure and any gap may be false, and the crystal may seem more stable than it is."]}, "run_times": {"this_calculation": ["r²SCAN single point with force-theorem magnetic anisotropy, stopped by an error (14 atoms, 4×4×4 k-mesh, spin-polarised): 19 s on 16 vCPUs (AMD EPYC).", "r²SCAN single point, 2 runs (14 atoms, spin-polarised): 31 s (4×4×4 k-mesh) and 42 s (5×5×5 k-mesh) on 4 vCPUs (AMD EPYC).", "pymatgen, Ewald sums of magnetic dipoles: 1 s on 4 vCPUs (AMD EPYC).", "r²SCAN+SOC single point, 6 runs (14 atoms, 5×5×5 k-mesh): 36 s to 2.1 min each on 16 vCPUs (AMD EPYC), summing to 7.5 min.", "Together these used 2.2 vCPU-hours."]}}